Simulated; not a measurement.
{"formula": "MgAl2O4", "space_group": "Fd-3m", "property": "a dopant's or impurity's charge states, levels and formation energy", "of": {"defect": "B on Al's site"}, "series": ["Guests on Al's site in MgAl2O4 (Fd-3m)", "B on Al's site in different crystals"], "results": {"r²SCAN": {"method": {"name": "r²SCAN supercell at one k-point, searched from several starting structures in PBEsol, corrected for its size, and set against HSE06's band edges, with the energies of the states that are stable or nearly so from a larger supercell of 182 atoms", "program": "VASP 6.6.1 for the supercells and the alignment of the band edges, and our DFT code for the host's permittivities, gap in HSE06 and competing phases, with our own scripts for the search, the relaxations and the size correction", "known_error": "As it's run here, against 16 measured levels of s and p elements on a site (12 in Si or Ge), this method was 0.09 eV off on average, or 7% of the gap (34% at worst), where guessing mid-gap is 31% off. That passed our mark. It gave no value for 2 more. The tests of the method as it's run here weren't blind: the calculation, and our rules for which values count, were refined after results on those cases had been seen, though nothing was fitted to them. Localised holes have come out as much as 0.8 eV too deep, which for Zn in Ga₂O₃ was 108% of the measured depth. Formation energies were checked only for 8 interstitial 3d metals in Si, and were 0.43 eV (16%) from measured ones on average, and mostly too low.", "formation_energies": "They are VASP's, all lowered by 0.13 eV, which is our DFT code's difference from it on single points at a charge of 0, each with its own elements. That is because VASP's PAW files here are lighter."}, "values": {"host_band_gap_in_HSE06_eV": 7.18, "stable_charges": null, "transition_levels": [{"charges": "+3/+2", "above_valence_band_eV": null, "below_conduction_band_eV": null}, {"charges": "+2/+1", "above_valence_band_eV": null, "below_conduction_band_eV": null}, {"charges": "+1/0", "rests_on": "the carrier's orbital in the distorted cell without it, which avoids self-interaction", "above_valence_band_eV": 2.06, "below_conduction_band_eV": 5.12, "kind": "hole localised at the defect"}, {"charges": "0/-2", "above_valence_band_eV": 6.88, "below_conduction_band_eV": 0.3}], "formation_energy_with_fermi_level_at_valence_band_top_eV": {"+4": 1.59, "+3": 0.6, "+2": null, "+1": 0.83, "0": 2.89, "-1": 9.79, "-2": 16.65}, "formation_energy_with_fermi_level_in_mid_gap_eV": 2.89, "growth_for_these_energies": {"favours_the_defect": "most", "chemical_potentials_from_elements_at_0_K_eV": {"B": -5.1, "Al": -6.71}, "in_equilibrium_with": ["solid MgAlBO₄ from the Materials Project"]}, "unpaired_electrons": {"+3": 1, "+2": 0, "+1": 1, "0": 0, "-2": 0}, "capture_of_a_carrier": {"charge_before": 1, "captures": "electron", "zero_phonon_line_eV": 5.12, "relaxation_energy_eV": 1.31, "mean_phonon_energy_meV": 79, "huang_rhys_factor": 16.6, "classical_barrier_to_nonradiative_capture_eV": 2.77, "emission_peak_if_radiative_eV": 3.81, "emission_width_at_300_K_eV": 0.79}}, "bader_charges": {"method": "Bader's partition of r²SCAN's density in our DFT code, on VASP's structures and spins, in units of e. They are usually much smaller than formal charges.", "by_the_cell's_charge": {"+3": {"guest": 2.43, "atom_that_it_replaces": 2.59, "nearest_neighbours": [{"element": "O", "count": 4, "mean_charge": -1.44, "in_the_perfect_crystal": -1.73}]}, "0": {"guest": 2.43, "atom_that_it_replaces": 2.59, "nearest_neighbours": [{"element": "O", "count": 3, "mean_charge": -1.71, "in_the_perfect_crystal": -1.73}]}, "−2": {"guest": 0.86, "atom_that_it_replaces": 2.59, "nearest_neighbours": [{"element": "O", "count": 2, "mean_charge": -1.71, "in_the_perfect_crystal": -1.73}]}}}, "second_code": {"method": "Our DFT code repeated the stable states in r²SCAN as single points on VASP's structures and spins, with its own PAW files and its own energies of the elements. It then searched each for a lower electronic state, with the spin free and the atoms held. The structures, the band edges, any change in a larger supercell and any hydrogen-like estimate are taken from the first calculation, so those aren't checked. For a localised carrier only the closed shell at its structure was repeated, since its energy is taken from that.", "levels_above_valence_band": {"(+1/0)": {"VASP_eV": 2.06, "dft_eV": 2.04, "difference_as_percent_of_the_gap": -0.3}, "(0/−2)": {"VASP_eV": 6.88, "dft_eV": 6.88, "difference_as_percent_of_the_gap": 0.1}}, "formation_energy_from_the_elements_in_mid_gap": {"VASP_eV": 4.62, "dft_eV": 4.5, "difference_as_percent": -2.8}, "search_by_charge": {"+3": "It found no state more than 0.05 eV lower.", "0": "It found no state more than 0.05 eV lower.", "−2": "It found no state more than 0.05 eV lower."}}, "g0w0": {"method": "Our DFT code ran G₀W₀ from r²SCAN, without spin–orbit coupling, on the host's own cell, with a k-mesh of 3×3×3, and on the defect's closed shells, with the supercell's 84 sites and one k-point. A closed shell's quasiparticle gives the level with the atoms held, and our own code corrects that for the cell's size, taking its charge as a point. VASP's energy of the relaxation that follows is added where an electron leaves, and subtracted where one arrives. A level that takes several electrons at once is the mean of its steps. These levels weren't converged in the cell's size or checked against measurements, and a d or f level can depend strongly on the functional from which G₀W₀ starts.", "host's_gap_eV": 8.76, "levels": {"(0/−2)": {"r²SCAN's_level_as_percent_of_HSE06's_gap": 96, "G₀W₀'s_level_above_its_valence_band_eV": 7.85, "as_percent_of_its_gap": 90, "steps": [{"from_charge": 0, "to_charge": -1, "G₀W₀'s_level_with_the_atoms_held_eV": 9.44, "r²SCAN's_relaxation_energy_eV": 1.28, "change_in_a_larger_supercell_eV": -0.05}, {"from_charge": -2, "to_charge": -1, "G₀W₀'s_level_with_the_atoms_held_eV": 4.58, "r²SCAN's_relaxation_energy_eV": 3.21, "change_in_a_larger_supercell_eV": -0.2}]}}}}, "HSE06": {"method": {"name": "HSE06 supercell at one k-point, with the atoms relaxed from where r²SCAN left them after a search in PBEsol, and corrected for its size, with r²SCAN's changes of energy in a larger supercell of 182 atoms", "program": "Our DFT code, after the semilocal runs in VASP 6.6.1, with our own scripts for the search, the relaxations and the size correction", "known_error": "As it's run here, against 18 measured levels of s and p elements on a site (13 in Si or Ge), this method was 0.08 eV off on average, or 9% of the gap (36% at worst), and mostly too high, where guessing mid-gap is 32% off. That passed our mark. The tests of the method as it's run here weren't blind: the calculation, and our rules for which values count, were refined after results on those cases had been seen, though nothing was fitted to them. It usually binds a localised hole less deeply than the study in r²SCAN does."}, "values": {"host_band_gap_eV": 7.18, "stable_charges": null, "transition_levels": [{"charges": "+3/+2", "above_valence_band_eV": null, "below_conduction_band_eV": null}, {"charges": "+2/+1", "above_valence_band_eV": null, "below_conduction_band_eV": null}, {"charges": "+1/0", "above_valence_band_eV": 1.11, "below_conduction_band_eV": 6.07}, {"charges": "0/-2", "above_valence_band_eV": 6.86, "below_conduction_band_eV": 0.32}], "capture_of_a_carrier": {"charge_before": 1, "captures": "electron", "zero_phonon_line_eV": 6.07, "relaxation_energy_eV": 1.35, "mean_phonon_energy_meV": 76, "huang_rhys_factor": 17.6, "classical_barrier_to_nonradiative_capture_eV": 4.14, "emission_peak_if_radiative_eV": 4.72, "emission_width_at_300_K_eV": 0.8}}}, "DD-RSH-CAM": {"method": {"name": "DD-RSH-CAM supercell at one k-point, with the atoms relaxed from where r²SCAN left them after a search in PBEsol, and corrected for its size, with r²SCAN's changes of energy in a larger supercell of 182 atoms", "program": "Our DFT code, after the semilocal runs in VASP 6.6.1, with our own scripts for the search, the relaxations and the size correction", "known_error": "As it's run here, against 16 measured levels of s and p elements on a site (13 in Si or Ge), this method was 0.10 eV off on average, or 10% of the gap (42% at worst), and mostly too high, where guessing mid-gap is 31% off. That passed our mark. It gave no value for 2 more. The tests of the method as it's run here weren't blind: the calculation, and our rules for which values count, were refined after results on those cases had been seen, though nothing was fitted to them. Localised holes have come out over 1 eV too deep, which for Li in MgO is over 150% of the measured depth."}, "values": {"host_band_gap_eV": 9.23, "stable_charges": null, "transition_levels": [{"charges": "+3/+1", "above_valence_band_eV": null, "below_conduction_band_eV": null}, {"charges": "+1/0", "above_valence_band_eV": 2.77, "below_conduction_band_eV": 6.46}, {"charges": "0/-2", "above_valence_band_eV": 8.35, "below_conduction_band_eV": 0.88}], "capture_of_a_carrier": {"charge_before": 1, "captures": "electron", "zero_phonon_line_eV": 6.46, "relaxation_energy_eV": 1.61, "mean_phonon_energy_meV": 76, "huang_rhys_factor": 21.2, "classical_barrier_to_nonradiative_capture_eV": 3.67, "emission_peak_if_radiative_eV": 4.86, "emission_width_at_300_K_eV": 0.87}}}}, "agreement": "This defect has no settled list of stable charges in r²SCAN, HSE06 or DD-RSH-CAM, so the functionals aren't compared on those, or on whether it has donor or acceptor levels. Of the levels that can be compared, (+1/0) differs most: r²SCAN, HSE06 and DD-RSH-CAM put it 29%, 15% and 30% of the way up their gaps, and differ by 15% of the gap. Levels that aren't settled in r²SCAN, HSE06 and DD-RSH-CAM are left out of this comparison, and may differ more. These results aren't independent: the hybrids start from r²SCAN's structures and spins, or from each other's, and try no other charge, and r²SCAN takes HSE06's band edges.", "formation_energy_from_the_elements_in_mid_gap": {"about": "The guest comes from its element at 0 K, and any atom that it replaces returns to its own, so no compound limits their chemical potentials. The Fermi level is in the middle of HSE06's gap, and each method has its own lowest charge there. The elements have r²SCAN's structures and magnetic orders in each method, but for weak moments and moves worth under 0.05 eV, and any change that r²SCAN found in a larger supercell is added in each. Unless it's noted otherwise, the r²SCAN and rev-vdW-DF2 values are VASP's, shifted by our DFT code's difference from it on single points in r²SCAN. The HSE06 value comes from the same code and supercells as its levels, with no dispersion forces. The rev-vdW-DF2 value comes from single points in VASP on r²SCAN's structures and spins, at each charge within 0.5 eV of the lowest in r²SCAN. HSE06's and rev-vdW-DF2's formation energies haven't been checked against measurements.", "r²SCAN": {"program": "VASP, shifted towards our DFT code", "charge": 0, "energy_eV": 4.5}, "HSE06": {"program": "our DFT code", "charge": 0, "energy_eV": 4.32, "by_charge_with_fermi_level_at_valence_band_top_eV": {"+1": 3.2, "0": 4.32, "−2": 18.04}}, "rev-vdW-DF2": {"program": "VASP, shifted towards our DFT code", "charge": 0, "energy_eV": 4.29}, "agreement": {"on_the_sign": "they agree", "spread_eV": 0.21, "spread_as_percent_of_the_mean_size": 5}}, "explaining_quantities": {"about": "These are for the first supercell, and the charges that came out stable, except those whose energy is only an estimate. Each functional relaxes from the last one's structure, and stops once it's predicted to gain under 8 meV more (16 in r²SCAN, after its first step), so distances may be a few hundredths of an Å off its own minimum, or still the last one's. One k-point can split bonds that should be equal, by as much as 6% for a soft centre in a narrow gap, and so a splitting of that size doesn't show a real distortion. A guest's move off its site may be false too. Orbitals are Kohn–Sham ones at the supercell's one k-point, which misses the band edges, and count from that functional's own valence-band top with no correction for the cell's charge, so they aren't transition levels. The nearest atoms needn't all be bonded.", "host_band_edges_on_r²SCAN's_structure_with_the_mean_potentials_aligned": {"r²SCAN": {"valence_band_top_eV": 0.0, "conduction_band_bottom_eV": 6.2}, "HSE06": {"valence_band_top_eV": -0.86, "conduction_band_bottom_eV": 6.32}}, "host_static_permittivity_in_r²SCAN_principal_values": [8.0, 8.0, 8.0], "r²SCAN": {"moments_and_shares": "within VASP's atomic spheres", "nearest_atoms_of_the_replaced_atom_Å": {"O": [1.92, 1.92, 1.92, 1.92, 1.92, 1.92]}, "by_charge": {"+3": {"is_settled": false, "nearest_atoms_Å": {"O": [1.47, 1.48, 1.49, 1.53, 2.34], "Al": [2.44]}, "guest_off_its_site_Å": 0.65, "largest_move_of_a_host_atom_Å": 1.5, "the_cell's_moment_μB": 1, "moment_on_the_guest_μB": -0.01, "highest_filled_orbital": {"eV": -0.09, "percent_on_the_guest": 0}, "lowest_empty_orbital": {"eV": 1.05, "percent_on_the_guest": 0}}, "+1": {"is_settled": false, "nearest_atoms_Å": {"O": [1.4, 1.4, 1.4, 2.66], "Al": [2.34], "Mg": [2.68]}, "guest_off_its_site_Å": 0.92, "largest_move_of_a_host_atom_Å": 0.27, "percent_of_the_trapped_carrier_on_the_guest": 0}, "0": {"is_settled": false, "nearest_atoms_Å": {"O": [1.39, 1.42, 1.42, 2.66], "Al": [2.37], "Mg": [2.71]}, "guest_off_its_site_Å": 0.86, "largest_move_of_a_host_atom_Å": 0.25, "the_cell's_moment_μB": 0, "highest_filled_orbital": {"eV": 0.84, "percent_on_the_guest": 0}, "lowest_empty_orbital": {"eV": 6.83, "percent_on_the_guest": 16}}, "-2": {"is_settled": false, "nearest_atoms_Å": {"O": [1.39, 1.46, 2.52], "Al": [2.15], "Mg": [2.4, 2.51]}, "guest_off_its_site_Å": 1.27, "largest_move_of_a_host_atom_Å": 0.95, "the_cell's_moment_μB": 0, "highest_filled_orbital": {"eV": 3.33, "percent_on_the_guest": 32}, "lowest_empty_orbital": {"eV": 6.79, "percent_on_the_guest": 48}}}}, "HSE06": {"moments_and_shares": "Hirshfeld's and Voronoi's, in our DFT code", "nearest_atoms_of_the_replaced_atom_Å": {"O": [1.92, 1.92, 1.92, 1.92, 1.92, 1.92]}, "by_charge": {"+3": {"is_settled": false, "nearest_atoms_Å": {"O": [1.47, 1.47, 1.48, 1.51, 2.32], "Al": [2.44]}, "guest_off_its_site_Å": 0.64, "largest_move_of_a_host_atom_Å": 1.52, "the_cell's_moment_μB": 1, "moment_on_the_guest_μB": 0.0, "highest_filled_orbital": {"eV": -0.11, "percent_on_the_guest": 0}, "lowest_empty_orbital": {"eV": 2.53, "percent_on_the_guest": 0}}, "+2": {"is_settled": false, "nearest_atoms_Å": {"O": [1.46, 1.49, 1.5, 1.51, 2.29], "Al": [2.48]}, "guest_off_its_site_Å": 0.61, "largest_move_of_a_host_atom_Å": 1.36, "the_cell's_moment_μB": 0, "highest_filled_orbital": {"eV": 0.58, "percent_on_the_guest": 0}, "lowest_empty_orbital": {"eV": 5.89, "percent_on_the_guest": 1}}, "+1": {"is_settled": false, "nearest_atoms_Å": {"O": [1.4, 1.4, 1.4, 2.66], "Al": [2.35], "Mg": [2.68]}, "guest_off_its_site_Å": 0.92, "largest_move_of_a_host_atom_Å": 0.27, "the_cell's_moment_μB": 1, "moment_on_the_guest_μB": 0.0, "highest_filled_orbital": {"eV": 0.45, "percent_on_the_guest": 0}, "lowest_empty_orbital": {"eV": 2.05, "percent_on_the_guest": 0}}, "0": {"is_settled": false, "nearest_atoms_Å": {"O": [1.39, 1.41, 1.41, 2.7], "Al": [2.36], "Mg": [2.69]}, "guest_off_its_site_Å": 0.89, "largest_move_of_a_host_atom_Å": 0.25, "the_cell's_moment_μB": 0, "highest_filled_orbital": {"eV": 0.8, "percent_on_the_guest": 0}, "lowest_empty_orbital": {"eV": 7.87, "percent_on_the_guest": 5}}, "-2": {"is_settled": false, "nearest_atoms_Å": {"O": [1.38, 1.46, 2.52], "Al": [2.15], "Mg": [2.41, 2.52]}, "guest_off_its_site_Å": 1.27, "largest_move_of_a_host_atom_Å": 0.94, "the_cell's_moment_μB": 0, "highest_filled_orbital": {"eV": 3.56, "percent_on_the_guest": 36}, "lowest_empty_orbital": {"eV": 7.96, "percent_on_the_guest": 38}}}}, "DD-RSH-CAM": {"moments_and_shares": "Hirshfeld's and Voronoi's, in our DFT code", "nearest_atoms_of_the_replaced_atom_Å": {"O": [1.91, 1.91, 1.91, 1.91, 1.91, 1.91]}, "by_charge": {"+4": {"is_settled": false, "nearest_atoms_Å": {"O": [1.43, 1.43, 1.43, 1.63, 2.42], "Al": [2.38]}, "guest_off_its_site_Å": 0.77, "largest_move_of_a_host_atom_Å": 1.71, "the_cell's_moment_μB": 0, "highest_filled_orbital": {"eV": -0.16, "percent_on_the_guest": 0}, "lowest_empty_orbital": {"eV": 8.0, "percent_on_the_guest": 1}}, "+3": {"is_settled": false, "nearest_atoms_Å": {"O": [1.47, 1.47, 1.47, 1.48, 2.29], "Al": [2.43]}, "guest_off_its_site_Å": 0.63, "largest_move_of_a_host_atom_Å": 1.55, "the_cell's_moment_μB": 1, "moment_on_the_guest_μB": 0.0, "highest_filled_orbital": {"eV": -0.12, "percent_on_the_guest": 0}, "lowest_empty_orbital": {"eV": 5.5, "percent_on_the_guest": 0}}, "+1": {"is_settled": false, "nearest_atoms_Å": {"O": [1.38, 1.39, 1.39, 2.64], "Al": [2.33], "Mg": [2.67]}, "guest_off_its_site_Å": 0.94, "largest_move_of_a_host_atom_Å": 0.29, "the_cell's_moment_μB": 1, "moment_on_the_guest_μB": 0.0, "highest_filled_orbital": {"eV": 0.39, "percent_on_the_guest": 0}, "lowest_empty_orbital": {"eV": 5.38, "percent_on_the_guest": 1}}, "0": {"is_settled": false, "nearest_atoms_Å": {"O": [1.37, 1.39, 1.39, 2.66], "Al": [2.34], "Mg": [2.66]}, "guest_off_its_site_Å": 0.94, "largest_move_of_a_host_atom_Å": 0.28, "the_cell's_moment_μB": 0, "highest_filled_orbital": {"eV": 0.76, "percent_on_the_guest": 0}, "lowest_empty_orbital": {"eV": 10.01, "percent_on_the_guest": 2}}, "-2": {"is_settled": false, "nearest_atoms_Å": {"O": [1.36, 1.42, 2.62], "Al": [2.15], "Mg": [2.42, 2.54]}, "guest_off_its_site_Å": 1.3, "largest_move_of_a_host_atom_Å": 0.9, "the_cell's_moment_μB": 0, "highest_filled_orbital": {"eV": 4.08, "percent_on_the_guest": 39}, "lowest_empty_orbital": {"eV": 10.2, "percent_on_the_guest": 3}}}}}, "structure": {"host": {"relaxed_in": "r²SCAN", "relaxed_by": "our DFT code", "origin_choice": 2, "cell": {"a": 8.085}, "sites": [["Mg", "8a", 0.125, 0.125, 0.125], ["Al", "16d", 0.5, 0.5, 0.5], ["O", "32e", 0.2636, 0.2636, 0.2636]], "starting_structure": "a measured one from the Crystallography Open Database"}, "defect_in_r²SCAN": {"supercell_vectors_Å": [[-8.085, -4.042, 4.042], [-4.042, 4.042, 8.085], [-4.042, 8.085, -4.042]], "the_16_nearest_atoms_from_the_guest_by_charge_Å": {"+3, not settled": [["O", 0.43, 0.43, 1.33], ["O", -1.4, 0.31, -0.37], ["O", 0.18, -1.43, -0.35], ["O", 0.96, 0.67, -0.99], ["O", 0.39, 0.37, -2.28], ["Al", -1.75, -1.67, -0.34], ["O", 0.5, 2.67, -0.2], ["Mg", -0.71, -0.61, 2.72], ["Al", 0.34, -1.67, -2.37], ["O", -1.81, -1.7, 1.56], ["Al", -1.72, 0.46, -2.34], ["Al", 0.3, 2.47, 1.65], ["Mg", 1.36, -2.62, 0.71], ["O", -1.52, -1.42, -2.21], ["Al", 2.37, 0.42, 1.89], ["Mg", -2.69, 1.46, 0.66]], "+1, not settled": [["O", 0.37, -1.26, -0.49], ["O", 0.5, 0.56, 1.18], ["O", -1.24, 0.41, -0.51], ["Al", -1.6, -1.61, -0.58], ["O", -1.61, -1.63, 1.34], ["Mg", -0.55, -0.54, 2.56], ["O", 0.37, 0.38, -2.65], ["O", 2.59, 0.7, -0.4], ["O", 0.7, 2.69, -0.4], ["Mg", 1.55, -2.52, 0.48], ["Mg", -2.53, 1.56, 0.49], ["Al", 2.62, 0.51, 1.41], ["Al", 0.52, 2.57, 1.5], ["Al", 0.53, -1.42, -2.64], ["Al", -1.43, 0.53, -2.65], ["O", -1.39, -1.39, -2.4]], "0, not settled": [["O", 0.47, 0.47, 1.22], ["O", -1.29, 0.35, -0.49], ["O", 0.35, -1.29, -0.49], ["Al", -1.63, -1.64, -0.55], ["O", 0.33, 0.33, -2.62], ["Mg", -0.59, -0.57, 2.58], ["O", 0.65, 2.61, -0.36], ["O", -1.65, -1.67, 1.38], ["O", 2.62, 0.65, -0.36], ["Al", 0.48, 2.58, 1.43], ["Al", 2.59, 0.48, 1.43], ["Mg", -2.54, 1.53, 0.51], ["Al", -1.46, 0.5, -2.58], ["Mg", 1.52, -2.54, 0.52], ["Al", 0.5, -1.46, -2.59], ["O", -1.43, -1.44, -2.38]], "-2, not settled": [["O", -0.86, 0.95, -0.53], ["O", 1.07, 0.38, 0.92], ["Al", -0.49, -1.94, -0.78], ["Mg", 0.44, 1.28, -1.98], ["Mg", 2.36, -0.87, 0.05], ["O", -0.83, -2.15, 1.02], ["Al", -2.67, 0.25, -0.82], ["O", 1.48, -2.14, -1.07], ["Al", 1.35, 2.3, 1.11], ["O", -2.79, -0.02, 0.96], ["O", 1.52, 2.4, -0.83], ["O", -0.38, 2.59, 1.41], ["O", -2.44, -1.67, -0.88], ["O", -0.44, 0.38, 3.23], ["O", 1.48, 0.05, -3.01], ["Al", -2.61, -1.82, 1.1]]}}}, "notes": {"on all the methods": ["Charges from +4 to −2 were calculated, in a supercell of 84 atoms whose images lie 9.9 Å apart. There, at one mean-value k-point, away from Γ, VASP relaxed 136 defect structures with PBEsol, and then, with r²SCAN, the best at each charge that the defect held. A relaxation stops, often at its first step in the second functional, once it is predicted to gain under 4 meV more in the first or 8 meV in the second (16 after its first step), and that gain is counted. One that runs out of steps may have up to 50 meV left. The size correction (after Kumagai and Oba) uses a static permittivity of 8.0. Of the structures in PBEsol, 60 began from random distortions, at charges of +3, +2, 0, −1 and −2, and 14 of these came to no usable end. Where PBEsol left other forms near the best there, the lowest few were relaxed in r²SCAN too. Next, nine in PBEsol began from the best structure of a nearby charge. Last, at +4 and +3, 32 in PBEsol began with two of the host's O atoms joined. That stage, with its finds carried to nearby charges, lowered the first supercell's own state by 0.18 eV at −2.", "An electron that might trap itself beside it wasn't sought.", "Only the nearest neighbours are listed, so longer bonds may be left out.", "Every value leaves out spin–orbit coupling, which in r²SCAN hardly changes the host's gap.", "The host was relaxed with its symmetry kept. On a coarser k-mesh that both codes took, VASP's gap with the supercell's PAW files differs from our DFT code's in HSE06 by −0.018 eV (−0.3%), and in DD-RSH-CAM by −0.079 eV (−0.9%). The conduction-band bottom is set by our DFT code's gap, so depths below it from VASP's cells would change by as much against VASP's own.", "DD-RSH-CAM's share of exact exchange comes from the electronic permittivity in r²SCAN, and wasn't made self-consistent. Fitted to the screening in the random-phase approximation on r²SCAN's bands, its inverse range is 1.50 Å⁻¹.", "The search can still miss a lower structure. In 91 settled defects of a random sample, twelve further random starting structures at each charge that they held lowered the least energy at some Fermi level by over 0.1 eV in 11, in r²SCAN's first supercell. The median of those falls was 0.4 eV (17% of the gap), and the largest 1.9 eV. Counting unstable charges too, 27 of 424 states fell by over 0.1 eV. This record's values include no such further random structures.", "At a charge of −2, the stage with random starts replaced the search's earlier state, for a gain of under 0.5 eV. That earlier state didn't go on to any larger supercell or hybrid, where it could be the lower. ", "To scale any error here, 0.1 eV is 1.4% of this crystal's gap in HSE06. The tests and other runs of ours that the methods' notes cite mostly used earlier builds of the programs."], "on r²SCAN": ["Aligned by the mean electrostatic potential, HSE06's valence-band top lies 0.86 eV below r²SCAN's, and its conduction-band bottom 0.11 eV above r²SCAN's, whose gap is 6.20 eV with the supercell's settings. Unless it is said below, a deep level stays put while those edges move, so its depth changes by that edge's shift.", "With r²SCAN, VASP also relaxed the states that are stable or nearly so in a larger supercell, of 182 atoms whose images lie 12.8 Å apart, and corrected them likewise. That changed their energies by −0.22 eV at +3, −0.04 eV at +2, −0.03 eV at +1 with the hole trapped, 0.00 eV at 0, −0.04 eV at −1 and −0.24 eV at −2. The results include those changes, while the structures and the relaxation that follows a capture are the first cell's. Any other charge takes the change of the nearest one that was repeated without a trapped carrier. Counting from the valence-band top, the first cell alone gave (+3/+1) unsettled at 0.02 eV; (+1/0) at 2.03 eV; (0/−1) at 6.94 eV; (−1/−2) at 7.06 eV. A still larger cell might move (0/−2) by up to as much again, either way.", "The charges' crossing (+3/0) lies 0.76 eV above the valence-band top. At the level (+1/0) the hole is localised on a single O (one with 2 Al and 1 Mg neighbours). Its energy is taken from the orbital that it empties, in the distorted cell with that orbital filled, since r²SCAN would spread it out, and moves with the valence-band top from r²SCAN to HSE06. The level (0/−2) takes more than one electron at once, but there the charge −1 lies 0.02 eV higher, so near that a negative U isn't shown.", "At a charge of 0, it has 3 O at 1.39 to 1.42 Å, where Al had 6 O at 1.92 Å (of which 3 O are now 2.66 to 2.72 Å away), and lies 0.9 Å off the site. At a charge of −2, it has 2 O at 1.39 to 1.46 Å, where Al had 6 O at 1.92 Å (of which 4 O are now 2.52 to 3.28 Å away), and lies 1.3 Å off the site, and one O atom has moved 0.9 Å off its site. At a charge of +3, with one unpaired electron and 82% of the atoms' spin on two O, it has 4 O at 1.47 to 1.53 Å, where Al had 6 O at 1.92 Å (of which 2 O are now 2.34 to 2.73 Å away), and lies 0.6 Å off the site, and one O atom has moved 1.5 Å towards the defect's site, and two O have formed a bond of 1.44 Å. At a charge of +1 the defect has the localised hole. 81% of its orbital is on one O. The O's 2 bonds to Al, of 1.80 to 1.82 Å, lengthen by 0.11 Å, and its bond to Mg, of 1.88 Å, lengthens by 0.09 Å.", "At a charge of +1 the defect can capture an electron from the conduction-band bottom, which frees 5.12 eV. The atoms then move, by 1.3 amu^½ Å in mass-weighted distance, and give 1.31 eV to phonons, so the emission peaks at 3.81 eV. Of that relaxation, 0.46 eV is the correction for the cell's size, mostly for the ions' polarisation beyond it. The motion and its forces are only those within the cell. By the forces that set off that motion, the phonons' mean energy is 79 meV, and so the Huang–Rhys factor is 17. That makes the band 0.76 eV wide at half its height in the cold, and 0.79 eV at 300 K. The two states' parabolas cross 2.8 eV up, which is the classical barrier to capture without light. Any error in HSE06's gap passes into these energies. Stiff modes rule the phonons' mean energy, so the Huang–Rhys factor is a lower bound. In our tests of an earlier version of this method in GaN, emission peaks were 0.15 to 0.9 eV too low, or 4 to 26% of its gap.", "The closed shell at a charge of +2 came out unstable beside a stable open one, from whose structure it may not have been started. So a lower form or spin of it may have been missed, and its energy and levels aren't settled. By this method a hole also traps itself in the perfect crystal, by 0.67 eV, so no more than the rest of its depth binds it to the defect.", "These numbers aren't settled, and are only for information. The charges that came out stable are +3, +1, 0 and −2. With the Fermi level at the valence-band top, the formation energy came out at 1.22 eV at a charge of +2. Counted from the valence-band top, the runs put the level (+3/+1) at 0.11 eV.", "O₂ is taken as no richer than at 1000 K and 1 bar, and all else is at 0 K.", "At a charge of +4, where it isn't stable, the last carriers may be the band's own, which only so small a cell holds near the defect. The size correction reaches 3.9 eV in the first supercell, so the energy at a charge of +4 and +3 is less sure. Its structure at a charge of +2 isn't described here, and may differ by bonds that are broken or made. HSE06 often makes so wide a gap too narrow, by a few tenths of an eV or, in the widest, by over 2 eV, so levels may lie further from one edge or both than is given, and one just inside the true gap may be missed. The edges' error also passes into the formation energies of charged states, and of those with a shallow or localised carrier.", "At a charge of +3, some of the holes are in a bond between the host's own O atoms. In r²SCAN the lowest such bond that we found in the perfect crystal, calculated likewise, has its own level (+2/0) 0.04 eV below the valence-band top.", "The chemical potentials rest on energies at 0 K in r²SCAN, by our DFT code, of the elements, the host and any competing phases, each relaxed within its symmetry and searched for lower magnetic states in small cells. Those phases were picked from lists of known and predicted crystals by earlier calculations and learned potentials' estimates, so one may have been missed. Unmeasured cells that seem to be only the host with a little of the guest weren't counted.", "The formation energy depends only on the difference between the two chemical potentials, and other pairs may give the same.", "Between the charges +3 and 0 this B's Bader charge changes by only 0.01 e, so the carriers that make that difference probably lie mostly on the host's atoms."], "on HSE06": ["Our DFT code then relaxed the perfect cell and nine of the defect's structures in HSE06, on the same lattice. The perfect cell's atoms hardly moved. The valence-band top and the gap of 7.18 eV are HSE06's by our DFT code for the crystal's own cell, whose atoms were relaxed likewise, but on a k-mesh and with its symmetry kept. That hardly changed the gap.", "The study in r²SCAN has these doubts. The closed shell at a charge of +2 came out unstable beside a stable open one, from whose structure it may not have been started. So a lower form or spin of it may have been missed, and its energy and levels aren't settled. By this method a hole also traps itself in the perfect crystal, by 0.67 eV, so no more than the rest of its depth binds it to the defect. The hybrid started only from its structures, so a level beside a charge of +2 isn't settled here either.", "At each structure's end our DFT code searched for a lower electronic state, with the net spin free. The atoms were held in that search, so it can miss a state that is lower only once they have moved. For the states that count it found none more than 0.03 eV lower.", "With r²SCAN, VASP also relaxed the states that are stable or nearly so in a larger supercell, of 182 atoms whose images lie 12.8 Å apart, and corrected them likewise. That changed their energies by −0.22 eV at +3, −0.04 eV at +2, −0.03 eV at +1, 0.00 eV at 0, −0.04 eV at −1 and −0.24 eV at −2. HSE06 wasn't run in that cell, and its energies at those charges are given the same changes. A still larger cell might move a level by up to as much again, either way. Any other charge takes the change of the nearest one that was repeated without a trapped carrier. Where its own hole is spread and not trapped, that state takes the change of the one without it.", "As the Fermi level rises through the gap, the defect's charge seems to go from +3 to +2, then +1, then 0, then −2. (+3/+2) isn't settled, and came out 0.43 eV above the valence-band top and 6.75 eV below the conduction-band bottom. (+2/+1) isn't settled, and came out 0.75 eV above the valence-band top and 6.43 eV below the conduction-band bottom. (+1/0) lies 1.11 eV above the valence-band top and 6.07 eV below the conduction-band bottom. (0/−2) lies 6.86 eV above the valence-band top and 0.32 eV below the conduction-band bottom. It takes more than one electron at once (negative U), and there the charge −1 lies 0.19 eV higher.", "Counting from the valence-band top, the study from r²SCAN's energies, in the same gap, has (+3/+1) unsettled at 0.11 eV; (+1/0) at 2.07 eV; (0/−2) at 6.88 eV. That study's energy at a charge of +1 isn't plain r²SCAN's, whose self-interaction tends to spread a carrier. The trapped hole's energy is taken from its orbital, as calculated in the same structure without that carrier. Not all of that study's levels are settled.", "At a charge of 0, it has 3 O at 1.39 to 1.41 Å, where Al had 6 O at 1.92 Å (of which 3 O are now 2.70 to 2.74 Å away), and lies 0.9 Å off the site. At a charge of +1, with one unpaired electron and 76% of the atoms' spin on one O, it has 3 O at 1.40 Å, where Al had 6 O at 1.92 Å (of which 3 O are now 2.71 to 2.80 Å away), and lies 0.9 Å off the site. At a charge of +2, it has 4 O at 1.46 to 1.51 Å, where Al had 6 O at 1.92 Å (of which 2 O are now 2.29 to 2.84 Å away), and lies 0.6 Å off the site, and one O atom has moved 1.4 Å towards the defect's site, and two O have formed a bond of 1.45 Å. At a charge of −2, it has 2 O at 1.38 to 1.46 Å, where Al had 6 O at 1.92 Å (of which 4 O are now 2.52 to 3.28 Å away), and lies 1.3 Å off the site, and one O atom has moved 0.9 Å off its site. At a charge of +3, with one unpaired electron and 63% of the atoms' spin on one O, it has 4 O at 1.47 to 1.51 Å, where Al had 6 O at 1.92 Å (of which 2 O are now 2.32 to 2.72 Å away), and lies 0.6 Å off the site, and one O atom has moved 1.5 Å towards the defect's site, and two O have formed a bond of 1.42 Å.", "At a charge of +4 it can rearrange, but the best such structure that was found misses being stable by 0.65 eV where it comes nearest: it has 4 O at 1.44 to 1.64 Å, where Al had 6 O at 1.92 Å (of which 2 O are now 2.43 to 2.46 Å away), and lies 0.8 Å off the site, and one O atom has moved 1.7 Å towards the defect's site, and two O have formed a bond of 1.40 Å.", "The defect's own relaxation in HSE06 gained 0.08 eV at +4, 0.03 eV at +3, 0.04 eV at +2, 0.01 eV at +1, 0.02 eV at 0, 0.01 eV at −1 and 0.01 eV at −2. With self-interaction taken out, the study in r²SCAN traps a hole 2.07 eV from the valence-band top, at a charge of +1. Methods can differ by half an eV or more on such a carrier, even on one structure.", "At a charge of +1 the defect can capture an electron from the conduction-band bottom, which frees 6.07 eV. The atoms then move, by 1.4 amu^½ Å in mass-weighted distance, and give 1.35 eV to phonons, so the emission peaks at 4.72 eV. Of that relaxation, 0.44 eV is the correction for the cell's size, mostly for the ions' polarisation beyond it. The motion and its forces are only those within the cell. By the forces that set off that motion, the phonons' mean energy is 76 meV, and so the Huang–Rhys factor is 18. That makes the band 0.76 eV wide at half its height in the cold, and 0.80 eV at 300 K. The two states' parabolas cross 4.1 eV up, which is the classical barrier to capture without light. Any error in HSE06's gap passes into these energies. Stiff modes rule the phonons' mean energy, so the Huang–Rhys factor is a lower bound. This hybrid's light, as it's calculated here, wasn't checked against measurement.", "HSE06 often makes so wide a gap too narrow, by a few tenths of an eV or, in the widest, by over 2 eV, so levels may lie further from one edge or both than is given, and one just inside the true gap may be missed.", "The search can miss holes that are trapped on separate anions, and the hybrid was given a further start for them only where its notes say so, on one choice of atoms. So a state with several holes may lie lower than any here, by some tenths of an eV or more, which would move or add levels on the valence band's side.", "At a charge of +3 or +2, some of the holes are in a bond between the host's own O atoms. In HSE06 the lowest such bond that we found in the perfect crystal, calculated likewise, has its own level (+2/0) 0.03 eV above the valence-band top.", "This B has no valence electron left to give once the defect's charge is 0, so at +2 the further holes are on the host's atoms."], "on DD-RSH-CAM": ["Our DFT code then relaxed the perfect cell and nine of the defect's structures in DD-RSH-CAM, on the same lattice. The perfect cell's atoms moved by up to 0.01 Å, which gained 0.05 eV, and the defect's structures were given the same moves beforehand. The valence-band top and the gap of 9.24 eV are DD-RSH-CAM's by our DFT code for the crystal's own cell, whose atoms were relaxed likewise, but on a k-mesh and with its symmetry kept. That narrowed the gap by 0.02 eV. DD-RSH-CAM's share of exact exchange falls from 100% at short range to 34% at long range, which is the inverse of the crystal's electronic permittivity, and is half way between at 0.3 Å.", "The study in r²SCAN has these doubts. The closed shell at a charge of +2 came out unstable beside a stable open one, from whose structure it may not have been started. So a lower form or spin of it may have been missed, and its energy and levels aren't settled. By this method a hole also traps itself in the perfect crystal, by 0.67 eV, so no more than the rest of its depth binds it to the defect. The hybrid started only from its structures, so a level beside a charge of +2 isn't settled here either.", "At a charge of +4, some of the holes are in a bond between the host's own O atoms. In DD-RSH-CAM the lowest such bond that we found in the perfect crystal, calculated likewise, has its own level (+2/0) 1.51 eV above the valence-band top. The defect's state in DD-RSH-CAM lies 0.29 eV higher than it would with such holes in such bonds far away (by that bond's energy in the first supercell), so they are taken as the host's, and that method counts no charge from +4 up. Whether a charge more positive than +3 is stable isn't known.", "At each structure's end our DFT code searched for a lower electronic state, with the net spin free. The atoms were held in that search, so it can miss a state that is lower only once they have moved. For the states that count it found none more than 0.03 eV lower.", "With r²SCAN, VASP also relaxed the states that are stable or nearly so in a larger supercell, of 182 atoms whose images lie 12.8 Å apart, and corrected them likewise. That changed their energies by −0.22 eV at +3, −0.04 eV at +2, −0.03 eV at +1, 0.00 eV at 0, −0.04 eV at −1 and −0.24 eV at −2. DD-RSH-CAM wasn't run in that cell, and its energies at those charges are given the same changes. A still larger cell might move a level by up to as much again, either way. Any other charge takes the change of the nearest one that was repeated without a trapped carrier. Where its own hole is spread and not trapped, that state takes the change of the one without it.", "As the Fermi level rises through the gap, the defect's charge seems to go from +4 to +3, then +1, then 0, then −2. (+4/+3) isn't settled, and came out 0.74 eV above the valence-band top and 8.50 eV below the conduction-band bottom. (+3/+1) isn't settled, and came out 1.93 eV above the valence-band top and 7.30 eV below the conduction-band bottom. It takes more than one electron at once, but there the charge +2 lies 0.06 eV higher, so near that a negative U isn't shown. (+1/0) lies 2.77 eV above the valence-band top and 6.46 eV below the conduction-band bottom. (0/−2) lies 8.35 eV above the valence-band top and 0.88 eV below the conduction-band bottom. It takes more than one electron at once (negative U), and there the charge −1 lies 0.29 eV higher.", "Counting from the valence-band top, the study from r²SCAN's energies, in HSE06's gap of 7.2 eV, has (+3/+1) unsettled at 0.11 eV; (+1/0) at 2.07 eV; (0/−2) at 6.88 eV. That puts (+1/0) 5.12 eV and (0/−2) 0.30 eV below HSE06's conduction-band bottom. That study's energy at a charge of +1 isn't plain r²SCAN's, whose self-interaction tends to spread a carrier. The trapped hole's energy is taken from its orbital, as calculated in the same structure without that carrier. Not all of that study's levels are settled.", "At a charge of 0, it has 3 O at 1.39 Å, where Al had 6 O at 1.91 Å (of which 3 O are now 2.77 to 2.82 Å away), and lies 0.9 Å off the site. At a charge of +1, with one unpaired electron and 85% of the atoms' spin on one O, it has 3 O at 1.39 Å, where Al had 6 O at 1.91 Å (of which 3 O are now 2.74 to 2.84 Å away), and lies 0.9 Å off the site. At a charge of −2, it has 2 O at 1.36 to 1.42 Å, where Al had 6 O at 1.91 Å (of which 4 O are now 2.62 to 3.35 Å away), and lies 1.3 Å off the site, and one O atom has moved 0.9 Å off its site. At a charge of +3, with one unpaired electron and 79% of the atoms' spin on one O, it has 4 O at 1.47 Å, where Al had 6 O at 1.91 Å (of which 2 O are now 2.29 to 2.80 Å away), and lies 0.6 Å off the site, and one O atom has moved 1.6 Å towards the defect's site, and two O have formed a bond of 1.41 Å. At a charge of +4, it has 4 O at 1.43 to 1.63 Å, where Al had 6 O at 1.91 Å (of which 2 O are now 2.42 to 2.45 Å away), and lies 0.8 Å off the site, and one O atom has moved 1.7 Å towards the defect's site, and two O have formed a bond of 1.38 Å.", "The defect's own relaxation in DD-RSH-CAM gained 0.24 eV at +4, 0.16 eV at +3, 0.15 eV at +2, 0.50 eV at +1, 0.08 eV at 0, 0.03 eV at −1 and 0.10 eV at −2. With self-interaction taken out, the study in r²SCAN traps a hole 2.07 eV from the valence-band top, at a charge of +1. Methods can differ by half an eV or more on such a carrier, even on one structure.", "At a charge of +1 the defect can capture an electron from the conduction-band bottom, which frees 6.46 eV. The atoms then move, by 1.6 amu^½ Å in mass-weighted distance, and give 1.61 eV to phonons, so the emission peaks at 4.86 eV. Of that relaxation, 0.46 eV is the correction for the cell's size, mostly for the ions' polarisation beyond it. The motion and its forces are only those within the cell. By the forces that set off that motion, the phonons' mean energy is 76 meV, and so the Huang–Rhys factor is 21. That makes the band 0.82 eV wide at half its height in the cold, and 0.87 eV at 300 K. The two states' parabolas cross 3.7 eV up, which is the classical barrier to capture without light. Any error in DD-RSH-CAM's gap passes into these energies. Stiff modes rule the phonons' mean energy, so the Huang–Rhys factor is a lower bound. This hybrid's light, as it's calculated here, wasn't checked against measurement.", "In our tests on oxides of Zn, Cd or main-group metals, DD-RSH-CAM's gap was usually wider than the measured one, in nine of them by 0.7 eV on average. So this gap may be too wide, and levels may lie nearer one edge or both than is given.", "The search can miss holes that are trapped on separate anions, and the hybrid was given a further start for them only where its notes say so, on one choice of atoms. So a state with several holes may lie lower than any here, by some tenths of an eV or more, which would move or add levels on the valence band's side.", "At a charge of +3, some of the holes are in a bond between the host's own O atoms. In DD-RSH-CAM the lowest such bond that we found in the perfect crystal, calculated likewise, has its own level (+2/0) 1.51 eV above the valence-band top.", "This B has no valence electron left to give once the defect's charge is 0, so at +4 the further holes are on the host's atoms."]}, "run_times": ["HSE06 single point, with a search for lower states, in our DFT code, 2 runs (84 atoms): 116 to 163 s each on 8 vCPUs (AMD EPYC).", "HSE06 relaxation, with a search for lower states, in our DFT code, 10 runs (84 atoms): 75 to 2,309 s each on 8 vCPUs (AMD EPYC, Intel Xeon).", "HSE06 band edges of the host in our DFT code (14 atoms): 12 s on 16 vCPUs (AMD EPYC).", "HSE06 relaxation of the host's own cell in our DFT code (14 atoms): 20 s on 8 vCPUs (AMD EPYC).", "HSE06 band edges of the host in our DFT code (14 atoms): 80 s on 8 vCPUs (Intel Xeon).", "DD-RSH-CAM single point, with a search for lower states, in our DFT code, 2 runs (84 atoms): 127 to 335 s each on 8 vCPUs (AMD EPYC).", "DD-RSH-CAM relaxation, with a search for lower states, in our DFT code, 10 runs (84 atoms): 305 to 3,076 s each on 8 vCPUs (AMD EPYC, Intel Xeon).", "DD-RSH-CAM band edges of the host in our DFT code (14 atoms): 18 s on 16 vCPUs (AMD EPYC).", "DD-RSH-CAM relaxation of the host's own cell in our DFT code (14 atoms): 108 s on 8 vCPUs (Intel Xeon).", "DD-RSH-CAM band edges of the host in our DFT code (14 atoms): 52 s on 8 vCPUs (AMD EPYC).", "HSE06 single point of a reference in our DFT code, 2 runs (1 to 12 atoms): 11 to 20 s each on 8 vCPUs (AMD EPYC).", "r²SCAN single point, with a search for lower states, in our DFT code, 5 runs (84 atoms): 30 to 46 s each on 8 vCPUs (AMD EPYC).", "r²SCAN single point of a reference in our DFT code, 2 runs (1 to 12 atoms): 3 to 4 s each on 8 vCPUs (AMD EPYC).", "G₀W₀ of the host in our DFT code (14 atoms): 7 s on 16 vCPUs (AMD EPYC).", "G₀W₀ of a doped supercell in our DFT code, 2 runs (84 atoms): 93 to 261 s each on 16 vCPUs (Intel Xeon)."]}